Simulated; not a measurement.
{"formula": "KMgCl3·6H2O", "space_group": "C2/c", "property": "refractive index and optical absorption", "method": {"name": "r²SCAN by independent particles, moved to HSE06's gap, without excitons, local fields, phonons or spin–orbit coupling", "program": "dft", "known_error": "In our tests on 54 crystals with direct gaps over 1.2 eV, it missed the refractive index measured below the gap by 3% on average, while Abbe numbers were about a quarter too high, and absorption near the edge was often only half the measured."}, "notes": ["The onsets share the error of HSE06's gap. In our tests on 19 crystals other than halides to which it gave over 6 eV, HSE06 missed the measured gap, mostly an edge of absorption, by 0.65 eV on average, and was usually too narrow.", "The remaining notes are on the crystal's structure and ground state.", "The gap in r²SCAN is typically 20 to 30% too narrow, by our tests."], "structure": {"cell": {"a": 9.24, "b": 9.476, "c": 13.191, "beta": 90.04}, "sites": [["K", "4e", 0, 0.4971, 0.25], ["Mg", "4a", 0, 0, 0], ["O", "8f", 0.0847, 0.0114, 0.6434], ["O", "8f", 0.0979, 0.1876, 0.465], ["O", "8f", 0.1812, 0.1066, 0.9519], ["H", "8f", 0.065, 0.2824, 0.4818], ["H", "8f", 0.1209, 0.0702, 0.1803], ["H", "8f", 0.1306, 0.0936, 0.6739], ["H", "8f", 0.158, 0.1979, 0.4049], ["H", "8f", 0.1951, 0.157, 0.8883], ["H", "8f", 0.2226, 0.4178, 0.0239], ["Cl", "4b", 0, 0.5, 0], ["Cl", "8f", 0.2501, 0.2624, 0.7465]], "relaxed_in": "r²SCAN", "starting_structure": "a calculated one from the Open Quantum Materials Database"}, "values": {"refractive_index_at_long_wavelengths": 1.49, "electronic_permittivity": 2.23, "refractive_index_at_589_nm": 1.51, "refractive_index_at_589_nm_by_polarisation": {"along a": 1.49, "along c": 1.5, "along b": 1.52}, "birefringence_at_long_wavelengths": 0.022, "birefringence_at_589_nm": 0.023, "abbe_number": 57, "onset_of_direct_absorption_at_1_per_μm_eV": 6.82, "onset_above_band_gap_eV": 0.06, "onset_of_direct_absorption_at_10_per_μm_eV": 7.38, "direct_absorption_at_589_nm_per_μm": 0, "efficiency_of_an_ideal_solar_cell_0.5_μm_thick_by_direct_absorption_percent": 0.0}, "measured": ["Measured on KMgCl3(H2O)6 (carnallite, Pnna): refractive index 1.475 (at 589 nm, anisotropic crystal).", "Measured on KMgCl3(H2O)6 (carnallite, Pnna): refractive index 1.475 (single crystal, at 589 nm).", "Measured on KMgCl3(H2O)6 (carnallite, Pnna): refractive index 1.48 (at 589 nm).", "Measured on KMgCl3(H2O)6 (carnallite, Pnna): refractive index 1.48 (at 589 nm, single value).", "Measured on KMgCl3(H2O)6 (carnallite, Pnna): size of the birefringence 0.028 (at 589 nm).", "Measured on KMgCl3(H2O)6 (carnallite, orthorhombic, Pnna): size of the birefringence 0.03 (at 589 nm, approximate, maximum)."], "ground_state": {"method": "r²SCAN", "program": "dft", "energy_above_hull_meV_per_atom": 0, "magnetic_order": "none"}, "notes_on_the_results": {"notes": ["Every transition is moved up by 0.83 eV, which makes the least direct gap 6.76 eV, as in HSE06. That is also its band gap.", "The transition across r²SCAN's least direct gap, at Γ, is allowed: its Kane energy 2|p|²/m is 1.51 eV, as a mean over polarisations. That is summed over the 2 transitions within about 0.03 eV of the lowest. Another strong transition lies only 0.08 eV higher, and isn't counted.", "The polarisations' onsets lie close together: their spread, from where one reaches 1 per μm to where all do, is 0.07 eV.", "Up to 14 eV, the mean ε₂, smoothed by 0.1 eV, has peaks of 3.3 at 9.9 eV, 2.6 at 11.1 eV and 3.3 at 12.2 eV."]}, "run_times": {"this_property": ["HSE06 single point with band energies (46 atoms, 8 k-points, bands at 5 k-points): 23 s on 16 vCPUs (Intel Xeon).", "r²SCAN single point with independent-particle optics (46 atoms, 30 k-points, 225 bands, k·p interpolation between the k-points): 59 s on 16 vCPUs (Intel Xeon).", "r²SCAN single point with independent-particle optics (46 atoms, 30 k-points, 1 k-point for the optics, 89 empty bands): 27 s on 16 vCPUs (Intel Xeon).", "Together these used 29 vCPU-minutes."]}}